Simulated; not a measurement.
{"material": "Ir(111) on Ca-ended CaSnO₃(010) (orthorhombic perovskite structure)", "family": "metal films on oxides and halides", "design": {"metal": "Ir(111)", "substrate": "CaSnO3(010):Ca"}, "interface": "Ir(111) on Ca-ended CaSnO₃(010) (orthorhombic perovskite structure)", "metal_structure": "fcc", "model": "A clean film on a clean face, at 0 K. It is strained to a common cell with at least six of its atoms to a layer, and never to a smaller one or a multiple of that, even where the two lattices match, so it usually meets the face at many different sites. The work of adhesion is the work to part them, or twice the metal's surface energy if that is less. The contact angle follows from it by the Young–Dupré equation.", "method": "r²SCAN+rVV10 with PAW at 450 eV, in the DFT code. The learned potential PET-MAD searched for the face's reconstruction and the film's placing, and DFT relaxed the lowest that it found, with the ceramic's lower half held and the film's outer layers rigid. There is no dipole correction. Each material's crystal and surface energy, and an insulator's band edges, were calculated once beforehand, and aren't among this design's timed runs.", "check_against_measurements": {"summary": "The work of adhesion was compared with published wetting, mostly read at second hand (Harding 1970, Ogino 1973, Li 1992, Gladkikh 2015, and others). Nearly all is of liquid drops, whose works were divided by 0.78, the median ratio of the liquids' measured tensions to the calculated surface energies. On 46 pairs, changes were 0.73 J/m² off, against 0.84 for predicting none, but changes of substrate alone were no better than predicting none, and Fe, Co and Ni on silica came out about 1 J/m² too low. So the least change is supported only for a change of metal. A single contact angle, fitted to all pairs, does better, at 0.60. Pairs that reacted in the laboratory were left out, though some are allowed here, such as Ti on MgO. The angle was not scored, and the height and the barrier are unchecked. Three pairs that were found later, on Y₂O₃ and BaTiO₃, were missed by 0.4 to 0.6 J/m², and leave those figures nearly as they are. Only 16 of the listed crystals were compared, so the rest are unchecked, as are films of Sb, Bi and compounds.", "properties": {"work of adhesion": {"bar": "missed, with an error in a change of 0.73 J/m² where at most 0.45 was allowed, and 73% of signs right where 80% were needed", "least_change_taken_as_resolved": "0.8 J/m²"}}, "failed": {"a work of adhesion's change between two substrates": "an error in a change of 0.68 J/m², against a bar of 0.45 and 0.60 for predicting no change"}}, "warnings": ["This face's ending names its highest atoms, or an ionic crystal's highest cation, which needn't make up its whole outer plane.", "A barrier below about 1 eV may be no barrier at all, since r²SCAN's Fermi level stops near its own conduction edge, which lies up to 0.8 eV below HSE06's."], "work_of_adhesion_J_per_m2": 1.19, "work_to_part_J_per_m2": 1.19, "work_to_part_before_sides_relax_J_per_m2": 1.46, "work_to_part_by_PET_MAD_J_per_m2": 0.84, "given_back_as_sides_relax_J_per_m2": {"film": 0.17, "ceramic": 0.1}, "contact_angle_degrees": 126, "metal_surface_energy_J_per_m2": 2.91, "ceramic_surface_energy_mean_of_both_faces_J_per_m2": 1.57, "first_layer_above_highest_ceramic_atom_angstrom": 2.35, "first_layer_to_nearest_ceramic_atom": {"Ir–Ca": {"least_angstrom": 2.78, "mean_angstrom": 3.06, "film_atoms": 14, "film_atoms_near_the_least": 9, "near_means_within_angstrom": 0.35}, "Ir–O": {"least_angstrom": 2.2, "mean_angstrom": 2.93, "film_atoms": 14, "film_atoms_near_the_least": 6, "near_means_within_angstrom": 0.35}, "Ir–Sn": {"least_angstrom": 4.24, "mean_angstrom": 4.62, "film_atoms": 14, "film_atoms_near_the_least": 6, "near_means_within_angstrom": 0.35}}, "in_the_top_angstrom_of_a_cell_of_the_bare_face": "2 O and 2 Ca", "area_angstrom2": 93.5, "film_principal_strains": [0.0684, -0.0179], "angle_as_laid_between_film_shortest_in_plane_bond_and_face_shortest_repeat_degrees": 0.0, "k_mesh": [5, 2, 1], "electron_barrier_with_HSE06_edges_eV": 0.88, "ceramic_HSE06_gap_on_its_mesh_eV": 4.28, "barrier_range_over_the_middle_atoms_eV": 0.26, "barrier_definition": "The bulk's HSE06 conduction edge, lined up on the electrostatic potential at the slab's middle atoms, less the slab's r²SCAN+rVV10 Fermi level. The range is the span of those atoms' line-ups. That span is between single sites of a thin, relaxed slab, and isn't the mean's error. In 173 test designs the innermost atoms alone moved the mean by at most about 0.25 eV.", "bulk_HSE06_and_r2SCAN_edges_seconds_on_16_CPUs": 194, "crystals": ["CaSnO₃ is indexed in Pnma, with a = 5.670 Å, b = 7.870 Å, c = 5.498 Å, as DFT relaxed it. It started from the Crystallography Open Database's entry 9015404, which PET-MAD relaxed first."], "structure_relaxed_by_PET_MAD": {"cell_angstrom": [[5.498, 0.0, 0.0], [0.0, 17.011, 0.0], [0.0, 0.0, 34.148]], "elements": ["Ca", "Ca", "Ca", "Ca", "Ca", "Ca", "O", "O", "O", "O", "O", "O", "O", "O", "O", "O", "O", "O", "Sn", "Sn", "Sn", "Sn", "Sn", "Sn", "O", "O", "O", "O", "O", "O", "Ca", "Ca", "Ca", "Ca", "Ca", "Ca", "O", "O", "O", "O", "O", "O", "O", "O", "O", "O", "O", "O", "Sn", "Sn", "Sn", "Sn", "Sn", "Sn", "O", "O", "O", "O", "O", "O", "Ca", "Ca", "Ca", "Ca", "Ca", "Ca", "O", "O", "O", "O", "O", "O", "O", "O", "O", "O", "O", "O", "Sn", "Sn", "Sn", "Sn", "Sn", "Sn", "O", "O", "O", "O", "O", "O", "Ca", "Ca", "Ca", "Ca", "Ca", "Ca", "O", "O", "O", "O", "O", "O", "O", "O", "O", "O", "O", "O", "Sn", "Sn", "Sn", "Sn", "Sn", "Sn", "O", "O", "O", "O", "O", "O", "Ir", "Ir", "Ir", "Ir", "Ir", "Ir", "Ir", "Ir", "Ir", "Ir", "Ir", "Ir", "Ir", "Ir", "Ir", "Ir", "Ir", "Ir", "Ir", "Ir", "Ir", "Ir", "Ir", "Ir", "Ir", "Ir", "Ir", "Ir", "Ir", "Ir", "Ir", "Ir", "Ir", "Ir", "Ir", "Ir", "Ir", "Ir", "Ir", "Ir", "Ir", "Ir", "Ir", "Ir", "Ir", "Ir", "Ir", "Ir", "Ir", "Ir", "Ir", "Ir", "Ir", "Ir", "Ir", "Ir"], "positions_angstrom": [[2.83, 16.656, 19.498], [2.725, 5.424, 19.498], [2.82, 11.065, 19.482], [5.509, 13.856, 19.491], [5.433, 2.463, 19.56], [5.432, 8.24, 19.5], [3.314, 14.281, 19.761], [3.266, 3.204, 19.781], [3.258, 8.806, 19.757], [5.015, 11.532, 19.759], [5.047, 0.075, 19.768], [4.864, 6.048, 19.775], [1.657, 12.484, 18.129], [1.663, 1.17, 18.212], [1.594, 6.868, 18.166], [1.165, 15.324, 18.155], [1.025, 4.007, 18.205], [1.098, 9.667, 18.141], [2.774, 14.139, 17.734], [2.713, 2.87, 17.787], [2.72, 8.514, 17.732], [0.04, 16.988, 17.756], [-0.043, 5.69, 17.765], [0.02, 11.325, 17.724], [3.846, 15.868, 17.353], [3.763, 4.599, 17.343], [3.811, 10.231, 17.341], [4.465, 13.046, 17.332], [4.417, 1.72, 17.434], [4.401, 7.414, 17.333], [2.812, 11.624, 15.699], [2.832, 0.301, 15.752], [2.786, 5.97, 15.701], [5.451, 14.468, 15.708], [5.416, 3.131, 15.765], [5.423, 8.794, 15.706], [2.212, 13.948, 15.761], [2.193, 2.627, 15.799], [2.185, 8.297, 15.756], [0.564, 16.81, 15.78], [0.526, 5.46, 15.786], [0.556, 11.114, 15.75], [4.413, 13.019, 14.215], [4.398, 1.676, 14.253], [4.399, 7.346, 14.215], [3.847, 15.856, 14.233], [3.833, 4.51, 14.225], [3.844, 10.178, 14.214], [-0.004, -0.003, 13.776], [-0.012, 5.656, 13.776], [-0.002, 11.33, 13.763], [2.76, 14.168, 13.77], [2.748, 2.826, 13.782], [2.749, 8.495, 13.763], [1.073, 15.293, 13.392], [1.068, 3.947, 13.394], [1.074, 9.621, 13.371], [1.682, 12.456, 13.381], [1.675, 1.118, 13.387], [1.673, 6.778, 13.39], [2.671, 16.704, 11.799], [2.671, 5.364, 11.799], [2.671, 11.034, 11.799], [0.078, 13.869, 11.799], [0.078, 2.528, 11.799], [0.078, 8.199, 11.799], [3.321, 14.394, 11.799], [3.321, 3.053, 11.799], [3.321, 8.724, 11.799], [4.925, 11.559, 11.799], [4.925, 0.218, 11.799], [4.925, 5.888, 11.799], [1.653, 12.484, 10.271], [1.653, 1.143, 10.271], [1.653, 6.813, 10.271], [1.094, 15.319, 10.271], [1.094, 3.978, 10.271], [1.094, 9.648, 10.271], [2.748, 14.166, 9.84], [2.748, 2.826, 9.84], [2.748, 8.496, 9.84], [5.497, 17.002, 9.84], [5.497, 5.661, 9.84], [5.497, 11.331, 9.84], [3.848, 15.848, 9.361], [3.848, 4.507, 9.361], [3.848, 10.178, 9.361], [4.397, 13.013, 9.36], [4.397, 1.672, 9.36], [4.397, 7.342, 9.36], [2.863, 11.629, 7.794], [2.863, 0.289, 7.794], [2.863, 5.959, 7.794], [5.381, 14.465, 7.794], [5.381, 3.124, 7.794], [5.381, 8.794, 7.794], [2.163, 13.961, 7.878], [2.163, 2.62, 7.878], [2.163, 8.29, 7.878], [0.584, 16.796, 7.878], [0.584, 5.455, 7.878], [0.584, 11.125, 7.878], [4.324, 12.947, 6.255], [4.324, 1.606, 6.255], [4.324, 7.276, 6.255], [3.92, 15.782, 6.255], [3.92, 4.441, 6.255], [3.92, 10.112, 6.255], [0.097, 0.029, 5.933], [0.097, 5.699, 5.933], [0.097, 11.37, 5.933], [2.649, 14.205, 5.933], [2.649, 2.864, 5.933], [2.649, 8.534, 5.933], [1.015, 15.284, 5.5], [1.015, 3.944, 5.5], [1.015, 9.614, 5.5], [1.73, 12.449, 5.5], [1.73, 1.109, 5.5], [1.73, 6.779, 5.5], [4.048, 18.495, 22.218], [6.853, 18.533, 22.189], [5.713, 20.968, 22.194], [4.51, 23.327, 21.996], [8.382, 20.859, 22.048], [7.24, 23.414, 22.16], [6.109, 25.851, 22.2], [4.928, 28.317, 21.959], [8.756, 25.804, 21.936], [7.61, 28.254, 22.214], [6.479, 30.666, 22.202], [5.271, 16.167, 22.034], [9.116, 30.771, 21.985], [7.991, 16.126, 22.248], [3.929, 16.936, 24.33], [6.641, 16.927, 24.324], [5.504, 19.386, 24.317], [4.337, 21.828, 24.272], [8.256, 19.372, 24.324], [7.134, 21.812, 24.272], [5.888, 24.229, 24.303], [4.69, 26.693, 24.227], [8.7, 24.261, 24.204], [7.491, 26.649, 24.31], [6.263, 29.074, 24.316], [5.09, 31.553, 24.226], [9.087, 29.153, 24.212], [7.855, 31.513, 24.328], [3.759, 15.335, 26.434], [6.508, 15.335, 26.434], [5.33, 17.765, 26.434], [4.151, 20.195, 26.434], [8.078, 17.765, 26.434], [6.9, 20.195, 26.434], [5.722, 22.625, 26.434], [4.544, 25.055, 26.434], [8.471, 22.625, 26.434], [7.293, 25.055, 26.434], [6.115, 27.485, 26.434], [4.937, 29.915, 26.434], [8.864, 27.485, 26.434], [7.686, 29.915, 26.434], [4.02, 18.575, 28.648], [6.769, 18.575, 28.648], [5.591, 21.005, 28.648], [4.413, 23.435, 28.648], [8.34, 21.005, 28.648], [7.162, 23.435, 28.648], [5.984, 25.865, 28.648], [4.806, 28.295, 28.648], [8.733, 25.865, 28.648], [7.555, 28.295, 28.648], [6.377, 30.726, 28.648], [5.199, 16.145, 28.648], [9.125, 30.726, 28.648], [7.947, 16.145, 28.648]]}, "structure_relaxed_by_DFT": {"cell_angstrom": [[5.498, 0.0, 0.0], [0.0, 17.011, 0.0], [0.0, 0.0, 34.148]], "elements": ["Ca", "Ca", "Ca", "Ca", "Ca", "Ca", "O", "O", "O", "O", "O", "O", "O", "O", "O", "O", "O", "O", "Sn", "Sn", "Sn", "Sn", "Sn", "Sn", "O", "O", "O", "O", "O", "O", "Ca", "Ca", "Ca", "Ca", "Ca", "Ca", "O", "O", "O", "O", "O", "O", "O", "O", "O", "O", "O", "O", "Sn", "Sn", "Sn", "Sn", "Sn", "Sn", "O", "O", "O", "O", "O", "O", "Ca", "Ca", "Ca", "Ca", "Ca", "Ca", "O", "O", "O", "O", "O", "O", "O", "O", "O", "O", "O", "O", "Sn", "Sn", "Sn", "Sn", "Sn", "Sn", "O", "O", "O", "O", "O", "O", "Ca", "Ca", "Ca", "Ca", "Ca", "Ca", "O", "O", "O", "O", "O", "O", "O", "O", "O", "O", "O", "O", "Sn", "Sn", "Sn", "Sn", "Sn", "Sn", "O", "O", "O", "O", "O", "O", "Ir", "Ir", "Ir", "Ir", "Ir", "Ir", "Ir", "Ir", "Ir", "Ir", "Ir", "Ir", "Ir", "Ir", "Ir", "Ir", "Ir", "Ir", "Ir", "Ir", "Ir", "Ir", "Ir", "Ir", "Ir", "Ir", "Ir", "Ir", "Ir", "Ir", "Ir", "Ir", "Ir", "Ir", "Ir", "Ir", "Ir", "Ir", "Ir", "Ir", "Ir", "Ir", "Ir", "Ir", "Ir", "Ir", "Ir", "Ir", "Ir", "Ir", "Ir", "Ir", "Ir", "Ir", "Ir", "Ir"], "positions_angstrom": [[2.818, 16.622, 19.463], [2.714, 5.41, 19.477], [2.809, 11.066, 19.456], [5.52, 13.83, 19.468], [5.447, 2.449, 19.531], [5.442, 8.255, 19.478], [3.332, 14.259, 19.676], [3.281, 3.193, 19.71], [3.266, 8.807, 19.707], [5.006, 11.514, 19.699], [5.02, 0.078, 19.69], [4.842, 6.066, 19.712], [1.66, 12.466, 18.067], [1.673, 1.15, 18.15], [1.606, 6.849, 18.117], [1.148, 15.3, 18.093], [1.016, 3.992, 18.156], [1.09, 9.648, 18.078], [2.779, 14.131, 17.697], [2.721, 2.863, 17.758], [2.73, 8.508, 17.714], [0.03, 16.981, 17.72], [-0.051, 5.689, 17.748], [0.012, 11.317, 17.695], [3.851, 15.85, 17.274], [3.773, 4.584, 17.284], [3.82, 10.212, 17.284], [4.449, 13.018, 17.255], [4.414, 1.71, 17.359], [4.392, 7.399, 17.27], [2.816, 11.633, 15.696], [2.836, 0.317, 15.743], [2.788, 5.984, 15.699], [5.448, 14.478, 15.702], [5.411, 3.149, 15.76], [5.424, 8.802, 15.703], [2.201, 13.942, 15.726], [2.182, 2.631, 15.768], [2.181, 8.296, 15.731], [0.574, 16.805, 15.746], [0.532, 5.463, 15.761], [0.565, 11.105, 15.72], [4.424, 13.037, 14.183], [4.405, 1.692, 14.225], [4.408, 7.363, 14.186], [3.836, 15.875, 14.2], [3.824, 4.529, 14.198], [3.835, 10.196, 14.186], [-0.002, 0.003, 13.77], [-0.009, 5.664, 13.774], [0.001, 11.337, 13.758], [2.757, 14.175, 13.763], [2.745, 2.835, 13.778], [2.747, 8.503, 13.761], [1.078, 15.306, 13.361], [1.072, 3.962, 13.365], [1.079, 9.633, 13.341], [1.676, 12.469, 13.35], [1.668, 1.134, 13.357], [1.668, 6.792, 13.364], [2.671, 16.704, 11.799], [2.671, 5.364, 11.799], [2.671, 11.034, 11.799], [0.078, 13.869, 11.799], [0.078, 2.528, 11.799], [0.078, 8.199, 11.799], [3.321, 14.394, 11.799], [3.321, 3.053, 11.799], [3.321, 8.724, 11.799], [4.925, 11.559, 11.799], [4.925, 0.218, 11.799], [4.925, 5.888, 11.799], [1.653, 12.484, 10.271], [1.653, 1.143, 10.271], [1.653, 6.813, 10.271], [1.094, 15.319, 10.271], [1.094, 3.978, 10.271], [1.094, 9.648, 10.271], [2.748, 14.166, 9.84], [2.748, 2.826, 9.84], [2.748, 8.496, 9.84], [5.497, 17.002, 9.84], [5.497, 5.661, 9.84], [5.497, 11.331, 9.84], [3.848, 15.848, 9.361], [3.848, 4.507, 9.361], [3.848, 10.178, 9.361], [4.397, 13.013, 9.36], [4.397, 1.672, 9.36], [4.397, 7.342, 9.36], [2.863, 11.629, 7.794], [2.863, 0.289, 7.794], [2.863, 5.959, 7.794], [5.381, 14.465, 7.794], [5.381, 3.124, 7.794], [5.381, 8.794, 7.794], [2.163, 13.961, 7.878], [2.163, 2.62, 7.878], [2.163, 8.29, 7.878], [0.584, 16.796, 7.878], [0.584, 5.455, 7.878], [0.584, 11.125, 7.878], [4.324, 12.947, 6.255], [4.324, 1.606, 6.255], [4.324, 7.276, 6.255], [3.92, 15.782, 6.255], [3.92, 4.441, 6.255], [3.92, 10.112, 6.255], [0.097, 0.029, 5.933], [0.097, 5.699, 5.933], [0.097, 11.37, 5.933], [2.649, 14.205, 5.933], [2.649, 2.864, 5.933], [2.649, 8.534, 5.933], [1.015, 15.284, 5.5], [1.015, 3.944, 5.5], [1.015, 9.614, 5.5], [1.73, 12.449, 5.5], [1.73, 1.109, 5.5], [1.73, 6.779, 5.5], [4.065, 18.494, 22.15], [6.867, 18.525, 22.135], [5.735, 20.973, 22.127], [4.546, 23.347, 21.965], [8.411, 20.86, 22.014], [7.271, 23.425, 22.104], [6.113, 25.84, 22.129], [4.943, 28.324, 21.932], [8.754, 25.786, 21.908], [7.625, 28.264, 22.144], [6.47, 30.656, 22.138], [5.289, 16.169, 22.009], [9.116, 30.745, 21.962], [8.004, 16.122, 22.179], [3.93, 16.928, 24.264], [6.635, 16.912, 24.259], [5.509, 19.382, 24.246], [4.331, 21.814, 24.2], [8.272, 19.379, 24.265], [7.129, 21.813, 24.218], [5.894, 24.228, 24.229], [4.697, 26.675, 24.163], [8.707, 24.256, 24.16], [7.499, 26.655, 24.238], [6.26, 29.063, 24.242], [5.085, 31.527, 24.176], [9.079, 29.13, 24.165], [7.862, 31.512, 24.26], [3.763, 15.331, 26.364], [6.512, 15.331, 26.364], [5.334, 17.761, 26.364], [4.156, 20.191, 26.364], [8.082, 17.761, 26.364], [6.904, 20.191, 26.364], [5.726, 22.621, 26.364], [4.548, 25.051, 26.364], [8.475, 22.621, 26.364], [7.297, 25.051, 26.364], [6.119, 27.481, 26.364], [4.941, 29.911, 26.364], [8.868, 27.481, 26.364], [7.69, 29.911, 26.364], [4.025, 18.571, 28.578], [6.773, 18.571, 28.578], [5.595, 21.001, 28.578], [4.417, 23.431, 28.578], [8.344, 21.001, 28.578], [7.166, 23.431, 28.578], [5.988, 25.861, 28.578], [4.81, 28.291, 28.578], [8.737, 25.861, 28.578], [7.559, 28.291, 28.578], [6.381, 30.722, 28.578], [5.203, 16.141, 28.578], [9.13, 30.722, 28.578], [7.952, 16.141, 28.578]]}, "run_times": ["search of a film's placings with PET-MAD (176 atoms): 117 s on 16 vCPUs (Intel Xeon).", "r²SCAN+rVV10 relaxation of a slab, 5 runs (56 to 176 atoms): 92 to 1,423 s each on 16 vCPUs (AMD EPYC).", "r²SCAN+rVV10 levels of a slab (176 atoms): 217 s on 16 vCPUs (AMD EPYC)."]}